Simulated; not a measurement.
{"formula": "C3H15Cl3MnNO3P", "space_group": "P2_1", "property": "electric field gradients and quadrupole couplings", "method": {"name": "r²SCAN+rVV10", "program": "dft", "known_error": "In our tests on 74 crystals, none a known magnet or with a U, 83 quadrupole couplings lay typically 10% from the measured ones, but small ones can be far off, and in four salts with nearly degenerate d orbitals Fe's Mössbauer splittings were mostly 1.6 to 3 times too large."}, "notes": ["The gradients are for atoms at rest. Vzz is the tensor's principal value of largest size. A coupling is the size of eQVzz/h, for the isotope's tabulated quadrupole moment Q (Stone, IAEA, INDC(NDS)-0833, 2021). A site's number counts its element's sites in the structure's order.", "The gradients are those of the magnetic state, whose order, uneven filling of the orbitals or slight distortion can give a site a gradient or an asymmetry that the structure's symmetry forbids. Where it makes a site's atoms differ, the largest is given. An NQR line leaves out the hyperfine field of that order, which would split it.", "Our tests had no ²H, and no ¹⁴N in a molecule. Where water or a CH₃, NH₃ or NH₄ group turns, a measured coupling is an average, and can be far smaller.", "The remaining notes are on the crystal's structure and ground state.", "Without a U, the gap in r²SCAN+rVV10 of a compound with moments on an open d shell can be several times too narrow.", "r²SCAN+rVV10 can choose the wrong magnetic order, or give one to a crystal that really has none."], "caution": "Some of these results are doubtful; see the notes after them.", "values": {"sites": {"N": {"Vzz_1e21_V_per_m2": 2.37, "asymmetry": 0.04, "isotope": "14N", "quadrupole_coupling_size_MHz": 1.17, "highest_NQR_line_MHz": 0.89}, "H1": {"Vzz_1e21_V_per_m2": 2.89, "asymmetry": 0.02, "isotope": "2H", "quadrupole_coupling_size_MHz": 0.2, "highest_NQR_line_MHz": 0.151}, "H2": {"Vzz_1e21_V_per_m2": 2.74, "asymmetry": 0.05, "isotope": "2H", "quadrupole_coupling_size_MHz": 0.189, "highest_NQR_line_MHz": 0.144}, "H3": {"Vzz_1e21_V_per_m2": 2.75, "asymmetry": 0.06, "isotope": "2H", "quadrupole_coupling_size_MHz": 0.19, "highest_NQR_line_MHz": 0.146}, "H4": {"Vzz_1e21_V_per_m2": 2.74, "asymmetry": 0.04, "isotope": "2H", "quadrupole_coupling_size_MHz": 0.19, "highest_NQR_line_MHz": 0.144}, "H5": {"Vzz_1e21_V_per_m2": 3.6, "asymmetry": 0.13, "isotope": "2H", "quadrupole_coupling_size_MHz": 0.249, "highest_NQR_line_MHz": 0.195}, "H6": {"Vzz_1e21_V_per_m2": 2.7, "asymmetry": 0.01, "isotope": "2H", "quadrupole_coupling_size_MHz": 0.186, "highest_NQR_line_MHz": 0.14}, "H7": {"Vzz_1e21_V_per_m2": 3.57, "asymmetry": 0.13, "isotope": "2H", "quadrupole_coupling_size_MHz": 0.247, "highest_NQR_line_MHz": 0.193}, "H8": {"Vzz_1e21_V_per_m2": 3.68, "asymmetry": 0.12, "isotope": "2H", "quadrupole_coupling_size_MHz": 0.254, "highest_NQR_line_MHz": 0.198}, "H9": {"Vzz_1e21_V_per_m2": 2.76, "asymmetry": 0.0, "isotope": "2H", "quadrupole_coupling_size_MHz": 0.19, "highest_NQR_line_MHz": 0.143}, "H10": {"Vzz_1e21_V_per_m2": 2.79, "asymmetry": 0.01, "isotope": "2H", "quadrupole_coupling_size_MHz": 0.193, "highest_NQR_line_MHz": 0.145}, "H11": {"Vzz_1e21_V_per_m2": 3.65, "asymmetry": 0.12, "isotope": "2H", "quadrupole_coupling_size_MHz": 0.252, "highest_NQR_line_MHz": 0.197}, "H12": {"Vzz_1e21_V_per_m2": 2.66, "asymmetry": 0.08, "isotope": "2H", "quadrupole_coupling_size_MHz": 0.184, "highest_NQR_line_MHz": 0.142}, "H13": {"Vzz_1e21_V_per_m2": 2.63, "asymmetry": 0.06, "isotope": "2H", "quadrupole_coupling_size_MHz": 0.182, "highest_NQR_line_MHz": 0.139}, "H14": {"Vzz_1e21_V_per_m2": 2.85, "asymmetry": 0.01, "isotope": "2H", "quadrupole_coupling_size_MHz": 0.197, "highest_NQR_line_MHz": 0.148}, "H15": {"Vzz_1e21_V_per_m2": 2.82, "asymmetry": 0.03, "isotope": "2H", "quadrupole_coupling_size_MHz": 0.195, "highest_NQR_line_MHz": 0.148}, "Mn": {"Vzz_1e21_V_per_m2": 0.84, "asymmetry": 0.98, "isotope": "55Mn", "quadrupole_coupling_size_MHz": 6.7, "highest_NQR_line_MHz": 1.78}, "C1": {"Vzz_1e21_V_per_m2": 0.67, "asymmetry": 0.65}, "C2": {"Vzz_1e21_V_per_m2": 3.92, "asymmetry": 0.16}, "C3": {"Vzz_1e21_V_per_m2": 0.7, "asymmetry": 0.02}, "P": {"Vzz_1e21_V_per_m2": 2.84, "asymmetry": 0.92}, "O1": {"Vzz_1e21_V_per_m2": 9.26, "asymmetry": 0.23, "isotope": "17O", "quadrupole_coupling_size_MHz": 5.73, "highest_NQR_line_MHz": 1.7}, "O2": {"Vzz_1e21_V_per_m2": -14.2, "asymmetry": 0.72, "isotope": "17O", "quadrupole_coupling_size_MHz": 8.82, "highest_NQR_line_MHz": 2.44}, "O3": {"Vzz_1e21_V_per_m2": -14.8, "asymmetry": 0.67, "isotope": "17O", "quadrupole_coupling_size_MHz": 9.15, "highest_NQR_line_MHz": 2.56}, "Cl1": {"Vzz_1e21_V_per_m2": 2.55, "asymmetry": 1.0, "isotope": "35Cl", "quadrupole_coupling_size_MHz": 5.03, "highest_NQR_line_MHz": 2.9}, "Cl2": {"Vzz_1e21_V_per_m2": 3.91, "asymmetry": 0.41, "Vzz_axis": "at 52° to the line to its nearest atom, an H", "isotope": "35Cl", "quadrupole_coupling_size_MHz": 7.72, "highest_NQR_line_MHz": 3.97}, "Cl3": {"Vzz_1e21_V_per_m2": 3.6, "asymmetry": 0.74, "Vzz_axis": "at 83° to the line to its nearest atom, an H", "isotope": "35Cl", "quadrupole_coupling_size_MHz": 7.11, "highest_NQR_line_MHz": 3.87}}}, "structure": {"cell": {"a": 6.244, "b": 10.525, "c": 8.45, "beta": 98.76}, "sites": [["N", "2a", 0.1025, -0.0058, 0.4035], ["H", "2a", 0.0014, 0.9843, 0.2957], ["H", "2a", 0.024, 0.0483, 0.4793], ["H", "2a", 0.1251, 0.9027, 0.4479], ["H", "2a", 0.1165, 0.2971, 0.4461], ["H", "2a", 0.1903, 0.8929, -0.0057], ["H", "2a", 0.2152, 0.4053, 0.3104], ["H", "2a", 0.2392, 0.4922, 0.0096], ["H", "2a", 0.3601, 0.8335, 0.1255], ["H", "2a", 0.3332, 0.6957, 0.7217], ["H", "2a", 0.3984, 0.3291, 0.4666], ["H", "2a", 0.3942, 0.5508, 0.1527], ["H", "2a", 0.4055, 0.977, 0.3274], ["H", "2a", 0.4042, 0.0739, 0.4995], ["H", "2a", 0.4563, 0.6295, 0.9087], ["H", "2a", 0.4619, 0.7964, 0.8756], ["Mn", "2a", 0.0089, 0.1854, 0.8687], ["C", "2a", 0.2499, 0.3188, 0.3808], ["C", "2a", 0.3151, 0.049, 0.3824], ["C", "2a", 0.4675, 0.7033, 0.8202], ["P", "2a", 0.2814, 0.1883, 0.2519], ["O", "2a", 0.089, 0.1684, 0.1222], ["O", "2a", 0.2043, 0.8471, 0.0962], ["O", "2a", 0.2419, 0.546, 0.1045], ["Cl", "2a", 0.1898, 0.6956, 0.4193], ["Cl", "2a", 0.2537, 0.0158, 0.7949], ["Cl", "2a", 0.2832, 0.3585, 0.8253]], "relaxed_in": "r²SCAN+rVV10", "starting_structure": "a measured one from the Crystallography Open Database"}, "ground_state": {"method": "r²SCAN+rVV10", "program": "dft", "energy_above_hull_meV_per_atom": 58, "magnetic_order": "ferromagnetic", "kind_of_order_is_decided_in_this_method": false}, "notes_on_the_results": {"notes": ["By Löwdin's projections, Cl1's p orbital along the axis of Vzz holds 1.87 electrons, and the two across it 1.91 each on average; Cl2's p orbital along the axis of Vzz holds 1.85 electrons, and the two across it 1.91 each on average; Cl3's p orbital along the axis of Vzz holds 1.86 electrons, and the two across it 1.90 each on average. These counts move charge from anions to cations, so they compare only between sites with like neighbours, and to about 0.03 electron. In our tests an imbalance of under 0.2 electron followed the gradient poorly.", "Where the asymmetry is near 1, Vzz's sign and axis say little.", "The remaining notes are on the crystal's structure and ground state.", "The magnetic order is undecided, since the lowest states are too close to rank with confidence.", "The gap depends on the order: in r²SCAN+rVV10 and on the same k-points, another state, with opposed spins and no net moment, has a gap that is 0.12 eV wider."]}, "run_times": {"this_property": ["r²SCAN+rVV10 single point with electric field gradients (54 atoms, 72 k-points, spin-polarised): 81 s on 16 vCPUs (AMD EPYC).", "r²SCAN+rVV10 single point (54 atoms, 72 k-points, spin-polarised): 2.0 min on 16 vCPUs (AMD EPYC).", "Together these used 54 vCPU-minutes."]}}